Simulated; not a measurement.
{"formula": "AuVSe2", "space_group": "P6_3/mmc", "property": "magnetic ordering temperature, exchange couplings and magnons", "method": {"name": "r²SCAN linear response, with a classical Monte Carlo", "program": "The DFT code and UppASD 6.0.2"}, "notes": ["These values belong to the calculated collinear order, which may well not be the real one, and another order would have others.", "The spins are turned slightly, with all the electrons free to relax, and the energy is mapped on E = −Σ J e·e over pairs of unit vectors, so a positive J favours parallel spins.", "The model leaves out anisotropy, which can hold a collinear order against a small gain.", "The Curie–Weiss temperature is much rougher than an ordering temperature, and can have the wrong sign where couplings compete.", "A coupling's neighbours are the number of such pairs that an atom of its first site has, on average.", "With the same couplings, quantum spins S would have mean-field and Curie–Weiss temperatures (S + 1)/S times as large as these classical ones.", "The values leave out spin–orbit coupling.", "The remaining notes are on the crystal's structure and ground state.", "r²SCAN can choose the wrong magnetic order, or give one to a crystal that really has none."], "caution": "Some of these results are doubtful; see the notes after them.", "structure": {"cell": {"a": 3.502, "c": 15.716}, "sites": [["Au", "2a", 0, 0, 0], ["V", "2c", "1/3", "2/3", 0.25], ["Se", "4e", 0, 0, 0.1545]], "relaxed_in": "r²SCAN", "starting_structure": "a calculated one from the Alexandria database"}, "values": {"neel_temperature_K": null, "mean_field_temperature_K": null, "curie_weiss_temperature_K": -885, "model_keeps_the_order": false, "magnon_bandwidth_meV": null, "mean_spins_with_what_they_induce_μB": {"V": 1.43}, "chief_couplings": [{"pair": "V–V", "distance_Å": 3.5, "neighbours": 2, "spins": "opposed", "J_meV": -70.2}, {"pair": "V–V", "distance_Å": 3.5, "neighbours": 4, "spins": "half opposed", "J_meV": -15.6}, {"pair": "V–V", "distance_Å": 6.07, "neighbours": 2, "spins": "opposed", "J_meV": -10.8}, {"pair": "V–V", "distance_Å": 6.07, "neighbours": 4, "spins": "parallel", "J_meV": -5.1}, {"pair": "V–V", "distance_Å": 7.0, "neighbours": 2, "spins": "opposed", "J_meV": 7.3}, {"pair": "V–V", "distance_Å": 7.0, "neighbours": 2, "spins": "opposed", "J_meV": 3.4}, {"pair": "V–V", "distance_Å": 7.0, "neighbours": 2, "spins": "parallel", "J_meV": -0.3}, {"pair": "V–V", "distance_Å": 8.84, "neighbours": 6, "spins": "half opposed", "J_meV": {"from": -0.4, "to": 0.9}}]}, "ground_state": {"method": "r²SCAN", "program": "dft", "energy_above_hull_meV_per_atom": 69, "magnetic_order": "antiferromagnetic"}, "notes_on_the_results": {"notes": ["In this calculation it is an insulator, with a gap of 0.42 eV. That is judged on a k-mesh, between whose points so narrow a gap may close.", "All of one atom's couplings add up to: V +143 meV. In such a sum each counts as positive where it favours this order. The model fades them out between 7 and 14 Å, and each sum is of the faded ones, though the chief couplings are given whole. Pairs that the crystal's symmetry relates have different couplings in this order, which no Heisenberg model on a rigid lattice would give. One cause may be that the order strains the cell, so that the pairs' lengths differ from those listed by up to 0.04 Å. The couplings are therefore averaged, and then add up to: V +45.5 meV. In the model, parallel spins lie 137 meV per spin above this order, with the structure held.", "Cooled in UppASD, the model ends in another collinear order, 30 meV per spin below this order. That gain is 56.9% of the cooled state's energy. In that state the V–V pairs at 3.50 Å that are opposed in this order have a mean cosine of −0.50, and the V–V pairs at 3.50 Å that are parallel in this order have a mean cosine of 0.00. That is for the averaged couplings. With those that were calculated, a small turn lowers this order's energy markedly, so a canted state or another order may lie lower.", "In a classical Monte Carlo (UppASD) the cooled state orders at 179 K, against 408 K in mean field. Since that state isn't the collinear order that was calculated, neither of its temperatures is given as a value. Couplings from small turns may not hold so far from the calculated order, so they suggest only that turning some spins would lower it. In one direction its order has next to no stiffness, since its layers or chains are hardly coupled or since couplings cancel, and a lone layer or chain of such spins never quite orders. So the Monte Carlo's figure is only an estimate: the temperature at which the order spreads across the finite sample that was simulated, or across one of its layers. Whether and where the real crystal orders would depend on its anisotropy and on quantum fluctuations, which are left out.", "The response is on a k-mesh of 50 points, with a smearing of 0.05 eV.", "The remaining notes are on the crystal's structure and ground state.", "A non-collinear magnetic order, of which none was calculated, is likely to be lower.", "In its magnetic order, a distortion shifts atoms by up to 0.05 Å, which is averaged out in the structure that is given.", "Without a U, the gap in r²SCAN of a compound with moments on an open d shell can be several times too narrow."]}, "run_times": {"this_property": ["r²SCAN single point (32 atoms, 24 k-points, spin-polarised, light settings): 14 s on 16 vCPUs (AMD EPYC).", "r²SCAN single point with exchange couplings (32 atoms, 50 k-points, spin-polarised): 13 min on 16 vCPUs (Intel Xeon).", "UppASD, classical Heisenberg Monte Carlo temperature scan with the model's ground state (8 spins and 568 couplings per cell, supercells of some thousands of spins): 7.6 min on 2 vCPUs (AMD EPYC).", "Together these used 3.7 vCPU-hours."]}}